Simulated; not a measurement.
{"formula": "YS", "space_group": "Fm-3m", "property": "plasma frequency and Fermi velocity", "method": {"name": "r²SCAN", "program": "The DFT code and BoltzTraP2 26.3.1", "known_error": "In our tests on 28 metals, its plasma frequencies missed the measured ones by 13% in the median and were mostly too high, most of all in the magnets Fe and FeSn, at 1.7 and 2.6 times the measured."}, "notes": ["BoltzTraP2 interpolated the bands from 165 irreducible k-points. The sums over the Fermi surface are at 300 K, without spin–orbit coupling. The plasma frequency is Drude's, unscreened. All electrons are taken to have one mean free path λ, which isn't calculated. Correlations that make electrons heavier are left out."], "values": {"plasma_frequency_eV": 6.93, "rms_fermi_velocity_1e5_m_per_s": 9.24, "resistivity_times_mean_free_path_1e-16_ohm_m2": 9.97}, "structure": {"cell": {"a": 5.526}, "sites": [["Y", "4a", 0, 0, 0], ["S", "4b", 0.5, 0.5, 0.5]], "relaxed_in": "r²SCAN", "starting_structure": "a measured one from the Crystallography Open Database"}, "ground_state": {"method": "r²SCAN", "program": "dft", "energy_above_hull_meV_per_atom": 0, "magnetic_order": "none"}, "run_times": {"this_property": ["r²SCAN single point with band energies, 3 runs (2 atoms, 1,024 k-points): from 1 s (bands at 72 k-points) to 2 s (bands at 320 k-points) on 4 vCPUs (AMD EPYC), summing to 4 s.", "BoltzTraP2, band interpolation and Boltzmann transport, 2 runs (2 atoms, 3 bands): 7 s (72 irreducible k-points) and 7 s (165 irreducible k-points) on 4 vCPUs (AMD EPYC).", "Together these used 72 vCPU-seconds."]}}